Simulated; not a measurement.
{"subject": "Diffusion of Mo in place of Si, with one Si vacancy, along the Σ5 (310)[001] symmetric tilt boundary of NiSi2 (fluorite)", "series": ["Vacancies, alone or with a guest, diffusing along the Σ5 (310)[001] symmetric tilt boundary of NiSi2 (fluorite), in which the moving element changes", "Diffusion of Mo in place of Si, with one Si vacancy, along grain boundaries of NiSi2 (fluorite), in which the boundary changes"], "method": "Plane-wave PAW r²SCAN, at a cutoff of 480 eV, with no spin–orbit coupling, zero-point energy, tunnelling or entropy. The periodic cell has 168 sites and one defect, 10.1 Å from its images. Its size is fixed, as are the atoms at its second boundary, 12.3 Å away. The perfect crystal's cell has 96 sites, and meshes that are about as dense. A learned potential proposed the defect's forms and the hops between them, some of several atoms at once, within about 4.5 Å of the boundary. An optimiser of ours then relaxed on r²SCAN's forces the forms that might be lowest, and the forms and saddles of the lowest routes, aiming at 0.03 eV/Å, on 4 k-points and with a Gaussian smearing of 0.25 eV. Those runs had no spin. It passed by those of the host's hops that the potential, corrected by the case's DFT results, put about 0.3 eV or more under their route's top. Hops in which atoms pass from site to site in a ring round the cell, or that take an antisite about half its width from the rest of the defect, were left out. Each relaxed hop was traced from end to end, in steps that move no atom by more than about 1 Å, so a short one may have no points but its ends and its top. No frequencies were calculated. Each energy is a single point on 28 k-points, with a search for lower electronic states, extrapolated from a smearing of 0.15 eV. There the program solves a few k-points and interpolates to the rest, and the search's trials take a coarser mesh. The other methods are such single points on r²SCAN's deciding structures, on 28 k-points, scaled to their own volume of NiSi2: PBEsol (360 eV, lengths × 1.0007) and RPBE (360 eV, lengths × 1.0174). Lengths, charges and moments are r²SCAN's. A route is a chain of hops that carries Mo on without end, at least partly along the named direction, and its migration barrier is its highest point over that defect's lowest form. A guest and its vacancy or extra atom travel together, within about half the cell's width, so routes on which they part are left out. Of the host's atoms only Si was sent from site to site, so forms and routes with antisites weren't sought, though any that turned up count. They could raise or lower the barrier. Each migration barrier counts from the lowest state in its own cell, so where the boundary binds the mover it can have a higher one than the crystal and still carry more.", "known_errors": "In random cases without a gap, a second search, twice as hard and on another potential, changed the easiest direction's value by 0.03 eV on average (2% of the mean value), and by over 0.1 eV in 4 of 32, and the other direction's by 0.02 eV on average (1% of the mean value), and by over 0.1 eV in 3 of 32. In tests, mostly of metals' grain boundaries, a new search in a cell of about twice the area changed the easiest direction's value by 0.15 eV on average (8% of the mean value), and by over 0.1 eV in 7 of 12, and the other direction's by 0.13 eV on average (6% of the mean value), and by over 0.1 eV in 3 of 11. One ordered boundary or interface at 0 K isn't a real one, which is more disordered and has many routes. ", "lab_check": "Too few measurements could be compared to pass or fail our migration barriers in conducting compounds. The mean error of r²SCAN was 1.56 eV for 3 loosely measured activation energies of guests in films of TiN (205% of their size, with all of ours too high). Such measurements disagree widely, and a film may have open gaps between its grains.", "clean_boundary": {"method": "r²SCAN", "crystal": "fluorite", "sigma": 5, "disorientation_deg": 36.87, "energy_J_m2": 0.841, "excess_volume_A": 0.36, "roomiest_hole_radius_A": 2.58, "roomiest_hole_radius_in_the_bulk_A": 2.33, "repeat_in_coincidence_cells": 1, "found_by": "A search of 4,698 trials on interatomic potentials, ranked by the learned PET-MAD, varied the grains' slide, the boundary's number of atoms and its repeat, at the crystal's composition. r²SCAN relaxed the lowest candidates, and this is the lowest of those that ended soundly, or the simplest that ties with it."}, "doubts": ["At the boundary a lone Si vacancy's lowest form has antisites in r²SCAN. Those weren't sought systematically beside the guest, so the pair may be only metastable, and its values don't compare with that vacancy's.", "Some of these results are doubtful; see the notes after them."], "in_the_perfect_crystal": [{"defect": "Mo in place of Si, with one Si vacancy", "searched": {"PET-MAD": {"starts": 109, "forms": 14, "paths": 57}, "r²SCAN": {"forms": 3, "paths": 1}}, "forms": [{"form": "A", "Mo": {"neighbours_A": {"Si": [2.44, 2.44, 2.44, 2.44, 2.44, 2.44], "Ni": [2.77, 2.77, 2.78, 2.78, 2.78, 2.78]}, "next_atom_beyond_those_A": 4.39, "Voronoi_volume_A3": 13.4, "from_the_nearest_Si_site_A": 2.33, "Bader_charge_e": 0.33, "moment_muB": 0.6}, "emptiest_Si_site_before_it_was_emptied": {"neighbours_A": {"Ni": [2.33, 2.33, 2.33, 2.33], "Si": [2.69, 2.69, 2.69, 2.69, 2.69, 2.69]}, "next_atom_beyond_those_A": 3.81, "Voronoi_volume_A3": 14.0}, "nearest_atom_to_that_site_now_A": 2.33, "Mo_to_that_A": 2.33, "over_the_lowest_form_eV": {"r²SCAN": 0.0}}, {"form": "B", "Mo": {"neighbours_A": {"Si": [2.39, 2.39, 2.43, 2.43, 2.45, 2.45], "Ni": [2.72, 2.8, 2.81, 2.81, 2.81, 2.81]}, "next_atom_beyond_those_A": 4.41, "Voronoi_volume_A3": 13.3, "from_the_nearest_Si_site_A": 2.3, "Bader_charge_e": 0.25}, "emptiest_Si_site_before_it_was_emptied": {"neighbours_A": {"Ni": [2.33, 2.33, 2.33, 2.33], "Si": [2.69, 2.69, 2.69, 2.69, 2.69, 2.69]}, "next_atom_beyond_those_A": 3.81, "Voronoi_volume_A3": 14.0}, "nearest_atom_to_that_site_now_A": 2.36, "Mo_to_that_A": 2.36, "over_the_lowest_form_eV": {"r²SCAN": 0.12}}, {"form": "C", "Mo": {"neighbours_A": {"Ni": [2.41, 2.41, 2.49, 2.5], "Si": [2.67, 2.68, 2.68, 2.68, 2.7]}, "next_atom_beyond_those_A": 3.69, "Voronoi_volume_A3": 16.0, "from_the_nearest_Si_site_A": 0.08, "Bader_charge_e": 0.67}, "emptiest_Si_site_before_it_was_emptied": {"neighbours_A": {"Ni": [2.33, 2.33, 2.33, 2.33], "Si": [2.69, 2.69, 2.69, 2.69, 2.69, 2.69]}, "next_atom_beyond_those_A": 3.81, "Voronoi_volume_A3": 14.0}, "nearest_atom_to_that_site_now_A": 2.44, "Mo_to_that_A": 2.61, "over_the_lowest_form_eV": {"r²SCAN": 1.45}}], "main_hops": [{"hop": 1, "between_forms": ["C", "C"], "atoms_that_move_A": [["Mo", 2.53]], "Mo_at_the_top": {"neighbours_A": {"Ni": [2.33, 2.33]}, "next_atom_beyond_those_A": 2.91, "Voronoi_volume_A3": 17.6, "Bader_charge_e": 0.79}, "top_over_its_two_ends_eV": {"r²SCAN": [0.99, 0.99]}, "top_over_the_lowest_form_eV": {"r²SCAN": 2.43}}], "lowest_route_in_any_direction": {"hops_in_a_repeat": 6, "repeat_A": 3.8, "highest_hop": 1, "migration_barrier_eV": {"r²SCAN": 2.43, "PBEsol": 2.25, "RPBE": 2.34}}}], "at_the_boundary": [{"defect": "Mo in place of Si, with one Si vacancy", "searched": {"PET-MAD": {"starts": 659, "forms": 507, "paths": 786}, "r²SCAN": {"forms": 37, "paths": 26, "further_tops_looked_at": 54}}, "forms": [{"form": "A", "Mo": {"height_A": 0.95, "neighbours_A": {"Si": [2.44, 2.48, 2.49, 2.5, 2.51, 2.52, 2.53], "Ni": [2.76, 2.78, 2.81, 2.82, 2.88, 3.01]}, "next_atom_beyond_those_A": 4.29, "Voronoi_volume_A3": 12.7, "from_the_nearest_Si_site_A": 2.2, "Bader_charge_e": 0.38}, "emptiest_Si_site_before_it_was_emptied": {"height_A": 1.16, "neighbours_A": {"Ni": [2.29, 2.35, 2.35], "Si": [2.47, 2.52, 2.66, 2.71]}, "next_atom_beyond_those_A": 2.92, "Voronoi_volume_A3": 16.0}, "nearest_atom_to_that_site_now_A": 2.32, "Mo_to_that_A": 4.51, "host_atoms_well_off_their_sites": 1, "over_the_lowest_form_eV": {"r²SCAN": 0.0}}, {"form": "B", "Mo": {"height_A": 0.08, "neighbours_A": {"Si": [2.47, 2.49, 2.49, 2.53, 2.57, 2.71, 3.04], "Ni": [2.65, 2.84, 2.92, 3.04]}, "next_atom_beyond_those_A": 3.22, "Voronoi_volume_A3": 15.2, "from_the_nearest_Si_site_A": 2.4, "Bader_charge_e": 0.45}, "emptiest_Si_site_before_it_was_emptied": {"height_A": 1.84, "neighbours_A": {"Ni": [2.33, 2.33, 2.34], "Si": [2.38, 2.61, 2.62, 2.69, 2.78]}, "next_atom_beyond_those_A": 3.02, "Voronoi_volume_A3": 15.1}, "nearest_atom_to_that_site_now_A": 2.15, "Mo_to_that_A": 2.43, "host_atoms_well_off_their_sites": 1, "over_the_lowest_form_eV": {"r²SCAN": 1.04}}, {"form": "C", "Mo": {"height_A": 0.91, "neighbours_A": {"Ni": [2.52, 2.66, 2.74, 2.97], "Si": [2.54, 2.57, 2.59, 2.69, 2.69, 2.8, 2.92]}, "next_atom_beyond_those_A": 3.64, "Voronoi_volume_A3": 16.1, "from_the_nearest_Si_site_A": 0.45, "Bader_charge_e": 0.57}, "emptiest_Si_site_before_it_was_emptied": {"height_A": 1.84, "neighbours_A": {"Ni": [2.33, 2.33, 2.34], "Si": [2.38, 2.61, 2.62, 2.69, 2.78]}, "next_atom_beyond_those_A": 3.02, "Voronoi_volume_A3": 15.1}, "nearest_atom_to_that_site_now_A": 2.32, "Mo_to_that_A": 3.9, "over_the_lowest_form_eV": {"r²SCAN": 1.28}}, {"form": "D", "Mo": {"height_A": 0.95, "neighbours_A": {"Si": [2.47, 2.58, 2.61, 2.61, 2.66, 2.78, 2.9], "Ni": [2.56, 2.65, 2.69]}, "next_atom_beyond_those_A": 3.28, "Voronoi_volume_A3": 15.8, "from_the_nearest_Si_site_A": 0.38, "Bader_charge_e": 0.54, "moment_muB": 0.78}, "emptiest_Si_site_before_it_was_emptied": {"height_A": 1.84, "neighbours_A": {"Ni": [2.33, 2.33, 2.34], "Si": [2.38, 2.61, 2.62, 2.69, 2.78]}, "next_atom_beyond_those_A": 3.02, "Voronoi_volume_A3": 15.1}, "nearest_atom_to_that_site_now_A": 2.23, "Mo_to_that_A": 4.23, "host_atoms_well_off_their_sites": 1, "over_the_lowest_form_eV": {"r²SCAN": 1.39}}, {"form": "E", "Mo": {"height_A": 0.99, "neighbours_A": {"Si": [2.47, 2.54, 2.54, 2.66, 2.73, 2.77], "Ni": [2.53, 2.6, 2.69, 2.98]}, "next_atom_beyond_those_A": 3.48, "Voronoi_volume_A3": 15.8, "from_the_nearest_Si_site_A": 0.47, "Bader_charge_e": 0.51}, "emptiest_Si_site_before_it_was_emptied": {"height_A": 1.82, "neighbours_A": {"Ni": [2.25, 2.34, 2.35], "Si": [2.48, 2.61, 2.64, 2.67, 2.74, 2.78]}, "next_atom_beyond_those_A": 3.3, "Voronoi_volume_A3": 14.9}, "nearest_atom_to_that_site_now_A": 2.11, "Mo_to_that_A": 3.25, "over_the_lowest_form_eV": {"r²SCAN": 1.6}}, {"form": "F", "Mo": {"height_A": 0.04, "neighbours_A": {"Si": [2.39, 2.55, 2.56, 2.59, 2.71, 2.79], "Ni": [2.46, 2.63, 2.81, 2.87, 2.95]}, "next_atom_beyond_those_A": 3.49, "Voronoi_volume_A3": 15.9, "from_the_nearest_Si_site_A": 1.07, "Bader_charge_e": 0.52}, "emptiest_Si_site_before_it_was_emptied": {"height_A": 1.16, "neighbours_A": {"Ni": [2.29, 2.35, 2.35], "Si": [2.47, 2.52, 2.66, 2.71]}, "next_atom_beyond_those_A": 2.92, "Voronoi_volume_A3": 16.0}, "nearest_atom_to_that_site_now_A": 2.17, "Mo_to_that_A": 2.5, "host_atoms_well_off_their_sites": 1, "over_the_lowest_form_eV": {"r²SCAN": 1.86}}, {"form": "G", "Mo": {"height_A": 0.78, "neighbours_A": {"Si": [2.51, 2.64, 2.66, 2.78, 2.98, 3.01], "Ni": [2.56, 2.65, 2.71, 3.15]}, "next_atom_beyond_those_A": 3.44, "Voronoi_volume_A3": 17.7, "from_the_nearest_Si_site_A": 0.6, "Bader_charge_e": 0.63, "moment_muB": 1.29}, "emptiest_Si_site_before_it_was_emptied": {"height_A": 0.2, "neighbours_A": {"Ni": [2.25, 2.37, 2.49, 2.56, 2.9], "Si": [2.37, 2.52, 2.63, 2.65]}, "next_atom_beyond_those_A": 3.51, "Voronoi_volume_A3": 14.0}, "nearest_atom_to_that_site_now_A": 2.05, "Mo_to_that_A": 2.05, "host_atoms_well_off_their_sites": 1, "over_the_lowest_form_eV": {"r²SCAN": 1.98}}, {"form": "H", "Mo": {"height_A": 0.19, "neighbours_A": {"Si": [2.37, 2.51, 2.58, 2.76, 2.83, 2.84], "Ni": [2.52, 2.72, 2.84, 2.87, 2.88]}, "next_atom_beyond_those_A": 3.32, "Voronoi_volume_A3": 15.9, "from_the_nearest_Si_site_A": 0.94, "Bader_charge_e": 0.55, "moment_muB": 0.36}, "emptiest_Si_site_before_it_was_emptied": {"height_A": 2.14, "neighbours_A": {"Ni": [2.26, 2.27, 2.28], "Si": [2.37, 2.61, 2.66, 2.66, 2.72, 2.73]}, "next_atom_beyond_those_A": 3.46, "Voronoi_volume_A3": 14.0}, "nearest_atom_to_that_site_now_A": 2.02, "Mo_to_that_A": 2.16, "host_atoms_well_off_their_sites": 1, "over_the_lowest_form_eV": {"r²SCAN": 2.33}}], "main_hops": [{"hop": 1, "between_forms": ["one that isn't listed", "one that isn't listed"], "atoms_that_move_A": [["Si", 1.4], ["Si", 0.96]], "Si_at_the_top": {"height_A": 0.31, "neighbours_A": {"Ni": [2.26, 2.42], "Si": [2.59, 2.63]}, "next_atom_beyond_those_A": 3.01, "Voronoi_volume_A3": 19.3, "Bader_charge_e": 0.21, "moment_muB": 0.0}, "top_over_the_lowest_form_eV": {"r²SCAN": 2.12}}, {"hop": 2, "between_forms": ["one that isn't listed", "one that isn't listed"], "atoms_that_move_A": [["Si", 1.92], ["Ni", 1.21], ["Si", 1.01], ["Mo", 0.89]], "Mo_at_the_top": {"height_A": 0.04, "neighbours_A": {"Si": [2.37, 2.4, 2.41, 2.6], "Ni": [2.44]}, "next_atom_beyond_those_A": 2.86, "Voronoi_volume_A3": 15.9, "Bader_charge_e": 0.28}, "top_over_the_lowest_form_eV": {"r²SCAN": 2.16}}, {"hop": 3, "between_forms": ["B", "D"], "atoms_that_move_A": [["Mo", 2.95]], "Mo_at_the_top": {"height_A": 0.5, "neighbours_A": {"Si": [2.41, 2.49, 2.54, 2.64, 2.82, 3.0], "Ni": [2.6, 2.74, 3.02]}, "next_atom_beyond_those_A": 3.21, "Voronoi_volume_A3": 16.9, "Bader_charge_e": 0.42}, "top_over_its_two_ends_eV": {"r²SCAN": [1.19, 0.84]}, "top_over_the_lowest_form_eV": {"r²SCAN": 2.24}}, {"hop": 4, "between_forms": ["C", "E"], "atoms_that_move_A": [["Si", 2.71]], "Si_at_the_top": {"height_A": 1.37, "neighbours_A": {"Ni": [2.32, 2.33], "Si": [2.37, 2.41]}, "next_atom_beyond_those_A": 2.72, "Voronoi_volume_A3": 16.6, "Bader_charge_e": 0.15}, "top_over_its_two_ends_eV": {"r²SCAN": [1.0, 0.67]}, "top_over_the_lowest_form_eV": {"r²SCAN": 2.28}}, {"hop": 5, "between_forms": ["F", "G"], "atoms_that_move_A": [["Mo", 2.24]], "Mo_at_the_top": {"height_A": 0.17, "neighbours_A": {"Si": [2.33, 2.8, 2.87], "Ni": [2.52, 2.61, 2.67, 2.98]}, "next_atom_beyond_those_A": 3.06, "Voronoi_volume_A3": 18.4, "Bader_charge_e": 0.61, "moment_muB": 1.31}, "top_over_its_two_ends_eV": {"r²SCAN": [0.51, 0.39]}, "top_over_the_lowest_form_eV": {"r²SCAN": 2.38}}, {"hop": 6, "between_forms": ["H", "F"], "atoms_that_move_A": [["Si", 2.43]], "Si_at_the_top": {"height_A": 1.3, "neighbours_A": {"Ni": [2.4, 2.52], "Mo": [2.42], "Si": [2.45, 2.51]}, "next_atom_beyond_those_A": 2.87, "Voronoi_volume_A3": 18.5, "Bader_charge_e": 0.09}, "top_over_its_two_ends_eV": {"r²SCAN": [0.27, 0.73]}, "top_over_the_lowest_form_eV": {"r²SCAN": 2.6}}], "lowest_route_along_[001]": {"hops_in_a_repeat": 15, "repeat_A": {"[001]": 5.39, "[1-30]": 0.0}, "highest_hop": 4, "migration_barrier_eV": {"r²SCAN": 2.28, "PBEsol": 2.1, "RPBE": 2.05}}, "lowest_route_along_[1-30]": {"hops_in_a_repeat": 22, "repeat_A": {"[001]": 0.0, "[1-30]": 8.52}, "highest_hop": 6, "migration_barrier_eV": {"r²SCAN": 2.6, "PBEsol": 2.36, "RPBE": 2.33}}}], "result": {"in the perfect crystal": {"migration_barrier_eV": {"r²SCAN": 2.43, "PBEsol": 2.25, "RPBE": 2.34}}, "along [001]": {"migration_barrier_eV": {"r²SCAN": 2.28, "PBEsol": 2.1, "RPBE": 2.05}}, "along [1-30]": {"migration_barrier_eV": {"r²SCAN": 2.6, "PBEsol": 2.36, "RPBE": 2.33}}, "easiest_top_over_the_lowest_state_in_the_perfect_crystal_eV": {"r²SCAN": 1.77, "PBEsol": 1.43, "RPBE": 1.33}, "easiest_direction_less_the_perfect_crystal_eV": {"r²SCAN": -0.16, "PBEsol": -0.15, "RPBE": -0.29}, "with_the_segregation_energy_counted": {"about": "That difference plus the segregation energy is the change in the activation energy of the flux that this defect carries, while it's dilute and in equilibrium with the perfect crystal. A strongly bound one soon fills its sites, and then gains less. Another defect may carry more."}, "log10_rates": {"about": "The common logarithm of (kT/h) exp(−E/kT), per second, with that migration barrier as E. The prefactor is assumed, and entropies and correlation are left out, so it may be off by a few powers of ten. It's for a defect that is already there.", "at_100_C": {"easiest direction": {"r²SCAN": -17.9, "PBEsol": -15.5, "RPBE": -14.8, "spread": 3.1}, "perfect crystal": {"r²SCAN": -19.9, "PBEsol": -17.5, "RPBE": -18.7, "spread": 2.4}}, "at_400_C": {"easiest direction": {"r²SCAN": -3.9, "PBEsol": -2.6, "RPBE": -2.2, "spread": 1.7}, "perfect crystal": {"r²SCAN": -5.0, "PBEsol": -3.7, "RPBE": -4.4, "spread": 1.3}}}}, "structures": {"of": "Mo in place of Si, with one Si vacancy, at the boundary, relaxed in r²SCAN", "cell_A": [[5.3861, 8.5162, 0.0], [-5.3861, 8.5162, 0.0], [0.0, 0.0, 24.5604]], "boundary_at_z_A": 12.28, "symbols": "Ni Ni Ni Ni Ni Ni Ni Ni Ni Ni Si Si Si Si Si Si Si Si Si Si Si Si Si Si Si Si Ni Ni Ni Ni Ni Ni Ni Ni Ni Ni Ni Ni Ni Ni Ni Ni Ni Ni Ni Ni Ni Ni Ni Ni Ni Ni Ni Ni Ni Ni Ni Ni Ni Ni Ni Ni Ni Ni Ni Ni Ni Ni Ni Ni Ni Ni Si Si Si Si Si Si Si Si Si Si Si Si Si Si Si Si Si Si Si Si Si Si Si Si Si Si Si Si Si Si Si Si Si Si Si Si Si Si Si Si Si Si Si Si Si Si Si Si Si Si Si Si Si Si Si Si Si Si Si Si Si Si Si Si Si Si Si Si Si Si Si Si Si Si Si Si Si Si Si Si Si Si Si Si Si Si Si Si Si Si Si Si Si Si Mo", "lowest_form_A": [[2.83, 5.17, 0.98], [0.07, 2.16, 1.95], [5.24, 6.17, 22.59], [2.83, 0.36, 23.68], [1.24, 7.05, 24.38], [2.83, 13.69, 0.98], [0.07, 10.68, 1.95], [5.24, 14.68, 22.59], [2.83, 8.87, 23.68], [1.24, 15.56, 24.38], [1.49, 0.48, 1.1], [3.96, 0.62, 1.16], [1.39, 1.93, 22.72], [4.0, 2.03, 22.74], [3.91, 4.52, 23.6], [1.41, 4.79, 23.68], [4.14, 7.03, 24.36], [0.13, 2.95, 24.47], [1.49, 9.0, 1.1], [3.96, 9.14, 1.16], [1.39, 10.44, 22.72], [4.0, 10.54, 22.74], [3.91, 13.04, 23.6], [1.41, 13.3, 23.68], [4.14, 15.54, 24.36], [0.13, 11.46, 24.47], [2.78, 8.32, 3.02], [0.09, 5.73, 3.66], [2.78, 3.23, 4.5], [0.08, 0.63, 5.47], [2.8, 6.58, 6.28], [0.07, 4.04, 7.01], [2.82, 1.46, 7.89], [0.09, 7.43, 8.76], [2.73, 4.84, 9.55], [0.14, 2.31, 10.3], [2.6, 8.11, 11.43], [5.32, 0.86, 12.46], [2.56, 3.39, 13.25], [5.18, 6.22, 14.34], [2.64, 0.23, 15.23], [5.32, 2.77, 15.87], [2.58, 5.31, 16.81], [5.29, 7.89, 17.68], [2.65, 1.96, 18.53], [5.31, 4.49, 19.26], [2.59, 7.09, 20.19], [5.35, 1.12, 21.05], [2.62, 3.7, 21.83], [2.77, 16.83, 3.04], [0.1, 14.23, 3.66], [2.77, 11.72, 4.53], [0.11, 9.14, 5.44], [2.76, 15.08, 6.29], [0.09, 12.54, 7.05], [2.77, 9.97, 8.0], [0.08, 15.91, 8.83], [2.79, 13.38, 9.64], [0.07, 10.96, 10.47], [2.89, 16.84, 11.32], [4.42, 9.86, 12.21], [2.73, 11.95, 13.36], [5.33, 14.73, 14.29], [2.58, 8.71, 15.25], [5.32, 11.25, 15.97], [2.64, 13.86, 16.81], [5.29, 16.43, 17.69], [2.62, 10.48, 18.51], [5.3, 13.02, 19.28], [2.58, 15.61, 20.2], [5.35, 9.65, 21.04], [2.61, 12.22, 21.83], [1.44, 6.65, 2.04], [4.09, 6.66, 2.15], [4.1, 4.0, 2.63], [1.47, 4.0, 2.64], [1.41, 1.51, 3.7], [4.14, 1.51, 3.72], [1.42, 7.43, 4.6], [4.15, 7.44, 4.63], [1.44, 4.89, 5.34], [4.13, 4.88, 5.35], [4.13, 2.34, 6.2], [1.45, 2.34, 6.21], [4.12, 8.3, 7.18], [1.45, 8.29, 7.14], [4.14, 5.7, 7.94], [1.4, 5.72, 7.9], [1.43, 3.15, 8.68], [4.13, 3.16, 8.77], [1.5, 0.58, 9.62], [4.19, 0.68, 9.72], [3.97, 6.57, 10.43], [1.37, 6.52, 10.47], [1.44, 3.93, 11.31], [3.88, 3.92, 11.32], [1.41, 1.45, 12.03], [3.91, 7.93, 13.37], [1.33, 7.83, 13.38], [3.96, 1.74, 14.13], [1.26, 1.84, 14.35], [1.28, 4.43, 14.95], [3.8, 4.5, 15.0], [3.93, 7.02, 15.98], [1.24, 7.02, 15.97], [3.99, 1.1, 16.8], [1.28, 1.05, 16.86], [3.98, 3.63, 17.56], [1.27, 3.62, 17.62], [1.26, 6.21, 18.5], [3.94, 6.19, 18.48], [1.27, 0.26, 19.36], [3.97, 0.26, 19.38], [1.28, 2.83, 20.18], [3.99, 2.82, 20.19], [3.95, 5.36, 20.96], [1.25, 5.36, 20.99], [3.97, 7.95, 21.87], [1.31, 7.91, 22.08], [1.44, 15.16, 2.04], [4.08, 15.18, 2.15], [4.1, 12.51, 2.65], [1.47, 12.51, 2.65], [1.42, 10.02, 3.7], [4.14, 10.02, 3.73], [1.4, 15.94, 4.61], [4.14, 15.95, 4.64], [1.43, 13.4, 5.36], [4.11, 13.4, 5.33], [4.09, 10.84, 6.25], [1.46, 10.84, 6.25], [4.13, 16.8, 7.12], [1.43, 16.79, 7.14], [4.13, 14.23, 7.95], [1.42, 14.21, 7.98], [1.43, 11.69, 8.81], [4.13, 11.69, 8.75], [1.38, 9.18, 9.81], [4.06, 9.11, 9.86], [4.1, 15.13, 10.47], [1.56, 15.15, 10.54], [4.05, 12.16, 11.47], [1.61, 12.43, 11.37], [5.31, 14.03, 12.22], [3.86, 16.37, 13.37], [5.4, 5.93, 12.18], [3.95, 10.35, 14.33], [1.31, 10.25, 14.13], [1.4, 13.1, 15.02], [3.97, 12.99, 15.02], [3.97, 15.55, 15.94], [1.25, 15.57, 15.88], [3.96, 9.59, 16.83], [1.24, 9.62, 16.82], [3.96, 12.16, 17.6], [1.27, 12.16, 17.56], [1.27, 14.73, 18.46], [3.95, 14.74, 18.5], [1.27, 8.78, 19.36], [3.97, 8.78, 19.37], [1.27, 11.35, 20.18], [3.98, 11.34, 20.18], [3.94, 13.88, 20.97], [1.25, 13.87, 20.98], [3.97, 16.46, 21.87], [1.31, 16.43, 22.08], [5.36, 3.63, 13.23]], "top_of_the_easiest_route_A": [[2.83, 5.17, 0.98], [0.07, 2.16, 1.95], [5.24, 6.17, 22.59], [2.83, 0.36, 23.68], [1.24, 7.05, 24.38], [2.83, 13.69, 0.98], [0.07, 10.68, 1.95], [5.24, 14.68, 22.59], [2.83, 8.87, 23.68], [1.24, 15.56, 24.38], [1.49, 0.48, 1.1], [3.96, 0.62, 1.16], [1.39, 1.93, 22.72], [4.0, 2.03, 22.74], [3.91, 4.52, 23.6], [1.41, 4.79, 23.68], [4.14, 7.03, 24.36], [0.13, 2.95, 24.47], [1.49, 9.0, 1.1], [3.96, 9.14, 1.16], [1.39, 10.44, 22.72], [4.0, 10.54, 22.74], [3.91, 13.04, 23.6], [1.41, 13.3, 23.68], [4.14, 15.54, 24.36], [0.13, 11.46, 24.47], [2.79, 8.32, 3.03], [0.11, 5.74, 3.66], [2.79, 3.23, 4.51], [0.14, 0.65, 5.42], [2.79, 6.6, 6.28], [0.12, 4.08, 7.0], [2.82, 1.5, 7.93], [0.05, 7.53, 8.77], [2.91, 4.8, 9.54], [0.18, 2.41, 10.32], [2.76, 8.25, 11.28], [4.41, 1.26, 12.1], [2.64, 3.22, 13.27], [5.26, 6.34, 14.23], [2.58, 0.13, 15.31], [5.27, 2.76, 15.93], [2.57, 5.29, 16.75], [5.27, 7.84, 17.73], [2.61, 1.94, 18.55], [5.25, 4.46, 19.3], [2.57, 7.06, 20.2], [5.34, 1.11, 21.06], [2.6, 3.7, 21.84], [2.79, 16.84, 3.02], [0.1, 14.25, 3.64], [2.81, 11.76, 4.48], [0.12, 9.18, 5.43], [2.81, 15.11, 6.25], [0.14, 12.58, 6.96], [2.87, 10.03, 7.87], [0.12, 15.96, 8.73], [2.78, 13.34, 9.58], [0.24, 10.95, 10.3], [2.53, 16.71, 11.48], [4.18, 10.14, 12.15], [2.53, 11.86, 13.32], [5.16, 14.58, 14.39], [2.61, 8.7, 15.3], [5.3, 11.21, 15.99], [2.52, 13.76, 16.85], [5.27, 16.39, 17.69], [2.61, 10.44, 18.56], [5.29, 13.0, 19.28], [2.57, 15.59, 20.21], [5.34, 9.63, 21.06], [2.6, 12.22, 21.84], [1.45, 6.66, 2.04], [4.09, 6.67, 2.14], [4.11, 4.0, 2.63], [1.48, 4.01, 2.65], [1.44, 1.52, 3.68], [4.15, 1.52, 3.72], [1.42, 7.44, 4.6], [4.17, 7.46, 4.63], [1.47, 4.92, 5.36], [4.13, 4.92, 5.33], [4.15, 2.36, 6.21], [1.47, 2.37, 6.22], [4.16, 8.31, 7.1], [1.46, 8.31, 7.13], [4.18, 5.74, 7.92], [1.44, 5.78, 8.03], [1.47, 3.25, 8.71], [4.23, 3.21, 8.68], [1.46, 0.61, 9.62], [4.13, 0.77, 9.73], [4.04, 6.62, 10.39], [-0.82, 7.23, 10.91], [1.64, 4.02, 11.27], [4.06, 3.71, 11.44], [1.24, 1.55, 12.09], [5.3, 5.59, 12.17], [3.71, 8.01, 13.34], [4.0, 1.73, 14.31], [1.27, 1.8, 14.44], [1.27, 4.4, 14.95], [3.9, 4.48, 14.9], [3.94, 6.99, 15.96], [1.19, 7.03, 15.86], [3.95, 1.07, 16.86], [1.24, 1.02, 16.93], [3.92, 3.62, 17.59], [1.25, 3.62, 17.61], [1.25, 6.19, 18.45], [3.9, 6.16, 18.48], [1.25, 0.23, 19.39], [3.96, 0.23, 19.39], [1.25, 2.83, 20.19], [3.96, 2.79, 20.21], [3.92, 5.36, 20.98], [1.23, 5.34, 20.98], [3.96, 7.93, 21.87], [1.3, 7.9, 22.08], [1.45, 15.17, 2.03], [4.1, 15.18, 2.14], [4.12, 12.53, 2.63], [1.48, 12.52, 2.63], [1.44, 10.04, 3.68], [4.16, 10.03, 3.72], [1.42, 15.95, 4.58], [4.18, 15.98, 4.62], [1.48, 13.43, 5.3], [4.14, 13.43, 5.35], [4.17, 10.9, 6.19], [1.5, 10.87, 6.18], [4.14, 16.83, 7.1], [1.48, 16.83, 7.1], [4.18, 14.28, 8.0], [1.48, 14.25, 7.93], [1.5, 11.71, 8.65], [4.18, 11.76, 8.74], [1.52, 9.12, 9.57], [4.16, 9.18, 9.73], [1.46, 15.05, 10.44], [1.56, 12.59, 11.36], [4.06, 12.44, 11.47], [1.53, 10.09, 11.98], [5.65, 14.12, 12.25], [3.84, 16.41, 13.44], [1.33, 16.43, 13.44], [3.93, 10.37, 14.34], [1.23, 10.26, 14.37], [1.23, 12.99, 14.92], [3.82, 12.89, 15.03], [3.9, 15.43, 16.04], [1.2, 15.47, 16.0], [3.95, 9.54, 16.88], [1.24, 9.57, 16.89], [3.93, 12.12, 17.61], [1.21, 12.09, 17.64], [1.23, 14.67, 18.53], [3.9, 14.69, 18.5], [1.24, 8.73, 19.38], [3.95, 8.74, 19.4], [1.25, 11.33, 20.2], [3.97, 11.32, 20.2], [3.94, 13.87, 20.97], [1.23, 13.86, 20.99], [3.96, 16.45, 21.88], [1.31, 16.42, 22.09], [0.97, 7.99, 13.2]]}, "notes_on_the_results": {"doubts": ["For Mo in place of Si, with one Si vacancy, in the perfect crystal: the final single point at its lowest form is magnetic, which lowers it by 0.06 eV in r²SCAN, and it wasn't relaxed in that state."]}, "run_times": ["search for forms and paths on the learned potential PET-MAD, 2 runs (167 atoms): 25 to 10,780 s each on 16 vCPUs (AMD EPYC, AMD EPYC 9755).", "r²SCAN relaxations of forms, paths and saddles in the DFT code, 22 runs (167 atoms): 16 to 326 s each on one H100.", "force constants on the learned potential PET-MAD, from which DFT's optimiser starts, 18 runs (167 atoms): 51 to 344 s each on 8 vCPUs (AMD EPYC, AMD EPYC 9755, Intel Xeon).", "search for forms and paths on the learned potential PET-MAD, 16 runs (95 to 167 atoms): 2 to 2,567 s each on 8 vCPUs (AMD EPYC, AMD EPYC 9755, Intel Xeon).", "r²SCAN single point, with a search for lower electronic states, in the DFT code, 14 runs (167 atoms): 36 to 63 s each on one H100.", "PBEsol stresses of the perfect crystal, for its lattice, in the DFT code (3 atoms): 6 s on 16 vCPUs (AMD EPYC).", "PBEsol single point, with a search for lower electronic states, in the DFT code, 4 runs (167 atoms): 23 to 26 s each on one H100.", "RPBE stresses of the perfect crystal, for its lattice, in the DFT code (3 atoms): 6 s on 16 vCPUs (AMD EPYC).", "RPBE single point, with a search for lower electronic states, in the DFT code, 4 runs (167 atoms): 22 to 40 s each on one H100.", "r²SCAN single point, with a search for lower electronic states, in the DFT code (168 atoms): 42 s on one H200.", "PBEsol single point, with a search for lower electronic states, in the DFT code (168 atoms): 24 s on one H200.", "RPBE single point, with a search for lower electronic states, in the DFT code (168 atoms): 18 s on one H200.", "r²SCAN relaxations of forms, paths and saddles in the DFT code, 4 runs (95 atoms): 199 to 271 s each on 8 vCPUs (AMD EPYC 9755).", "r²SCAN single point, with a search for lower electronic states, in the DFT code, 5 runs (95 to 96 atoms): 488 to 741 s each on 8 vCPUs (AMD EPYC, AMD EPYC 9755).", "PBEsol single point, with a search for lower electronic states, in the DFT code, 3 runs (95 to 96 atoms): 207 to 325 s each on 8 vCPUs (AMD EPYC, AMD EPYC 9755).", "RPBE single point, with a search for lower electronic states, in the DFT code, 3 runs (95 to 96 atoms): 197 to 475 s each on 8 vCPUs (AMD EPYC, AMD EPYC 9755)."]}